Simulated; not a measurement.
{"formula": "Zr3NiRu2", "space_group": "P4/mmm", "property": "plasma frequency and Fermi velocity", "method": {"name": "r²SCAN", "program": "The DFT code and BoltzTraP2 26.3.1", "known_error": "In our tests on 28 metals, its plasma frequencies missed the measured ones by 13% in the median and were mostly too high, most of all in the magnets Fe and FeSn, at 1.7 and 2.6 times the measured."}, "notes": ["The sums over the Fermi surface are at 300 K, without spin–orbit coupling. The plasma frequency is Drude's, unscreened. All electrons are taken to have one mean free path λ, which isn't calculated. Correlations that make electrons heavier are left out.", "These are the figures of the magnetic order that is given, and can change much with that order."], "caution": "Some of these results are doubtful; see the notes after them.", "structure": {"cell": {"a": 3.247, "c": 9.69}, "sites": [["Zr", "1a", 0, 0, 0], ["Zr", "2g", 0, 0, 0.3371], ["Ni", "1d", 0.5, 0.5, 0.5], ["Ru", "2h", 0.5, 0.5, 0.1689]], "relaxed_in": "r²SCAN", "starting_structure": "a calculated one from the Alexandria database"}, "values": {"plasma_frequency_eV": 3.17, "rms_fermi_velocity_1e5_m_per_s": 4.3, "resistivity_times_mean_free_path_1e-16_ohm_m2": 23.9, "lowest_plasma_frequency_eV": 2.75, "highest_plasma_frequency_eV": 3.36, "resistivity_times_mean_free_path_along_best_axis_1e-16_ohm_m2": 21.6, "resistivity_times_mean_free_path_along_worst_axis_1e-16_ohm_m2": 30.3}, "ground_state": {"method": "r²SCAN", "program": "dft", "energy_above_hull_meV_per_atom": 57, "magnetic_order": "antiferromagnetic"}, "notes_on_the_results": {"notes": ["The plasma frequency is 3.36 eV in the ab plane and 2.75 along c, with a root mean square of 3.17. On their own k-mesh, these sums have 0.35 states per eV and atom at the Fermi level.", "The resistivity times λ is 21.6 × 10⁻¹⁶ Ω m² in the ab plane and 30.3 along c, with a harmonic mean of 23.9.", "A check of the slopes at some points suggests that the interpolation makes the plasma frequency about 4% too low.", "The remaining notes are on the crystal's structure and ground state.", "Only some starts reach its moments, and DFT often gives such a metal moments that the real one lacks, so this one's may not be real."]}, "run_times": {"this_property": ["r²SCAN single point with band energies, 49 runs (12 atoms, 512 k-points, spin-polarised): from 20 s (bands at 46 k-points) to 73 s (bands at 484 k-points) on 16 vCPUs (AMD EPYC), summing to 39 min.", "BoltzTraP2, band interpolation and Boltzmann transport, 5 runs (12 atoms, 18 bands): from 5 s (46 irreducible k-points) to 31 s (1,624 irreducible k-points) on 4 vCPUs (AMD EPYC), summing to 62 s.", "BoltzTraP2, band interpolation and Boltzmann transport, 2 runs (12 atoms, 18 bands): 92 s (4,350 irreducible k-points) and 13 min (12,054 irreducible k-points) on 32 vCPUs (Intel Xeon).", "Together these used 18 vCPU-hours."]}}